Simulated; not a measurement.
{"formula": "Y2AgAl3", "space_group": "Fmmm", "property": "Bader charges", "method": {"name": "r²SCAN, with Bader's analysis of the density", "program": "our DFT code", "known_error": "In our tests on over 100 crystals, our DFT code's and VASP's mean charges of an element differed by 0.01 e in the median, and by about 0.3 e at most, in perchlorates, where our DFT code's match a calculation with all the electrons."}, "notes": ["Sites are numbered by element in the order of the structure's list, and are given only where an element's atoms differ by 0.05 e or more.", "A Bader charge is not an oxidation state: in a salt it's usually smaller, and in an alloy it also counts how the atoms share the space.", "Our own script averages the atoms' charges, and gives any maximum of the density on a bond between two like atoms of a non-metal or metalloid to those atoms.", "Electrons between the atoms, as in an electride, count as an atom's unless the density has a maximum there."], "caution": "The crystal's structure or ground state is in some doubt; see the notes after the results.", "values": {"mean_charges_e": {"Y": 1.56, "Ag": -1.76, "Al": -0.46}, "charges_of_unlike_sites_e": {"Y1": 1.6, "Y2": 1.53}, "mean_basin_volumes_Å3": {"Y": 16.7, "Ag": 28.8, "Al": 22.3}}, "structure": {"cell": {"a": 7.22, "b": 9.078, "c": 15.769}, "sites": [["Y", "8f", 0.25, 0.25, 0.25], ["Y", "8g", 0.2475, 0, 0], ["Ag", "8i", 0, 0, 0.168], ["Al", "8i", 0, 0, 0.3343], ["Al", "16m", 0, 0.2497, 0.0833]], "relaxed_in": "r²SCAN", "starting_structure": "a calculated one from the Alexandria database"}, "ground_state": {"method": "r²SCAN", "program": "our DFT code", "energy_above_hull_meV_per_atom": 30, "magnetic_order": "none"}, "notes_on_the_results": {"notes": ["The remaining notes are on the crystal's structure and ground state.", "Another structure of this formula, one from Alexandria in space group Cm, lies 9 meV per atom below the crystal."]}, "run_times": {"this_property": ["Our DFT code, r²SCAN single point with Bader charges (12 atoms, 384 k-points): 9 s on 16 vCPUs (AMD EPYC)."]}}